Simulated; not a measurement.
{"formula": "Na2S2", "space_group": "P-62m", "property": "Seebeck coefficient against doping and temperature", "of": {"carriers": "electrons"}, "method": {"name": "Boltzmann equation at a constant relaxation time, on r²SCAN's bands with spin–orbit coupling", "program": "The DFT code and BoltzTraP2 26.3.1", "known_error": "In our only tests with gaps over 1 eV in r²SCAN, on three oxides and TiCoSb, whose gaps reach 2.2 eV, it fell short of all 14 measured coefficients, typically by a third."}, "notes": ["BoltzTraP2 interpolated the bands from 191 k-points that symmetry leaves distinct, and misses further points near the edges by about 2 meV.", "Each mass is that of one parabolic band with as many electrons and the same conductivity or Seebeck coefficient. Those are of the electrons alone, and count the undoped crystal's own among them.", "While one sign of carrier conducts, the coefficient depends on how the relaxation time changes with energy, and not on its length. The second set of values has scattering in proportion to the density of states, which in doped crystals missed measurements by more, nearly always falling short, and sometimes had the wrong sign.", "Doping only moves the Fermi level in the static crystal's bands, which is crude at 10²¹ per cm³. Phonon drag and polarons are left out, and whether the crystal can be so doped or so heated isn't calculated.", "The remaining notes are on the crystal's structure and ground state.", "The gap in r²SCAN is typically 20 to 30% too narrow, by our tests."], "caution": "Some of these results are doubtful; see the notes after them.", "values": {"net_doping_per_cm3": [1e+18, 1e+19, 1e+20, 1e+21], "seebeck_coefficient_microvolt_per_K": {"300 K": [-511, -317, -152, -77], "600 K": [-647, -450, -265, -123], "900 K": [-703, -520, -327, -152]}, "seebeck_coefficient_with_scattering_by_density_of_states_microvolt_per_K": {"300 K": [-435, -243, -83, -27], "600 K": [-546, -350, -169, -85], "900 K": [-622, -434, -248, -133]}, "seebeck_coefficient_by_axis_microvolt_per_K": {"a": {"300 K": [-478, -283, -108, -8], "600 K": [-563, -366, -175, -26], "900 K": [-497, -415, -221, -48]}, "c": {"300 K": [-514, -320, -155, -78], "600 K": [-651, -454, -269, -125], "900 K": [-711, -524, -330, -154]}}, "conductivity_over_relaxation_time_1e18_per_ohm_m_s": {"300 K": [0.069, 0.69, 6.7, 61], "600 K": [0.065, 0.65, 6.4, 60], "900 K": [0.064, 0.62, 6.2, 60]}, "conductivity_over_relaxation_time_by_axis_1e18_per_ohm_m_s": {"a": {"300 K": [0.0089, 0.087, 0.7, 1.6], "600 K": [0.0053, 0.053, 0.45, 1.5], "900 K": [0.0036, 0.032, 0.29, 1.3]}, "c": {"300 K": [0.19, 1.9, 19, 180], "600 K": [0.18, 1.8, 18, 180], "900 K": [0.19, 1.8, 18, 180]}}, "undoped_seebeck_coefficient_microvolt_per_K": {"600 K": -631, "900 K": -472}, "undoped_seebeck_coefficient_with_scattering_by_density_of_states_microvolt_per_K": {"600 K": -793, "900 K": -568}, "undoped_seebeck_coefficient_by_axis_microvolt_per_K": {"a": {"600 K": 422, "900 K": 463}, "c": {"600 K": -782, "900 K": -581}}, "undoped_conductivity_over_relaxation_time_1e18_per_ohm_m_s": {"600 K": 0.00014, "900 K": 0.013}, "undoped_conductivity_over_relaxation_time_by_axis_1e18_per_ohm_m_s": {"a": {"600 K": 2.7e-05, "900 K": 0.0021}, "c": {"600 K": 0.00037, "900 K": 0.036}}, "undoped_carriers_of_each_sign_per_cm3": {"600 K": 1700000000000000.0, "900 K": 1.7e+17}, "fermi_level_above_the_conduction_band_bottom_eV": {"300 K": [-0.08, -0.02, 0.06, 0.22], "600 K": [-0.24, -0.11, 0.02, 0.21], "900 K": [-0.42, -0.24, -0.05, 0.18]}, "conductivity_mass_in_electron_masses": {"300 K": [0.41, 0.41, 0.42, 0.46], "600 K": [0.43, 0.43, 0.44, 0.47], "900 K": [0.45, 0.45, 0.46, 0.47]}, "seebeck_mass_in_electron_masses": {"300 K": [1.1, 1.2, 1.3, 2.6], "600 K": [1.6, 1.7, 1.8, 2.3], "900 K": [1.9, 1.9, 2.0, 2.1]}, "highest_power_factor_over_relaxation_time_1e10_W_per_m_K2_s": {"300 K": 36, "600 K": 91, "900 K": 140}, "doping_at_that_power_factor_per_cm3": {"300 K": 1e+21, "600 K": 1e+21, "900 K": 1e+21}, "seebeck_coefficient_at_that_power_factor_microvolt_per_K": {"300 K": -77, "600 K": -123, "900 K": -152}, "with_a_coefficient_of_at_least_100_microvolt_per_K": {"highest_power_factor_over_relaxation_time_1e10_W_per_m_K2_s": {"300 K": 22}, "doping_at_that_power_factor_per_cm3": {"300 K": 3e+20}, "seebeck_coefficient_at_that_power_factor_microvolt_per_K": {"300 K": -101}}, "gap_of_these_bands_eV": 1.16}, "structure": {"cell": {"a": 7.587, "c": 5.364}, "sites": [["Na", "3f", 0.3102, 0, 0], ["Na", "3g", 0.644, 0, 0.5], ["S", "2e", 0, 0, 0.3016], ["S", "4h", "1/3", "2/3", 0.1999]], "relaxed_in": "r²SCAN", "starting_structure": "a calculated one from the Materials Project"}, "ground_state": {"method": "r²SCAN", "program": "dft", "energy_above_hull_meV_per_atom": 0, "magnetic_order": "none"}, "notes_on_the_results": {"notes": ["The undoped crystal's own electrons and holes change the coefficient by 10 μV/K or more up to 10¹⁸ per cm³ at 900 K, and the second set's often at heavier doping and lower temperature too. Those values hang on the gap, and on giving electrons and holes the same relaxation time. r²SCAN usually makes a gap too narrow. HSE06 gives these bands a gap of 1.89 eV.", "The bands have a gap of 1.16 eV, against a gap of 1.19 eV without spin–orbit coupling.", "Within 0.3 eV of their bottom, the conduction bands have minima at A (one valley), at A (one valley, 0.20 eV higher), at H (2 valleys, in one spin–orbit branch, 0.22 eV higher) and at H (one valley, in one spin–orbit branch, 0.24 eV higher). Valleys with a barrier of under 15 meV between them count as one. Where the coupling parts the spins, a valley that is named for a point may lie beside it.", "The undoped values hang on the gap, and the coefficient above all on the assumption that electrons and holes have the same relaxation time. At 600 K they hold only for a perfect crystal, since a real one's defects can outnumber so few carriers. At 600 K the coefficient can be tens of μV/K off, since the sums count no state over 18 kT from the Fermi level. At 300 K the gap is too wide for the sums to give them.", "The values without an axis are for grains of all orientations side by side. It can conduct under 5% as well in the plane of a and b as it does at best, so the coefficient there is of little use, and a few carriers of the other sign can set it.", "The highest power factor is sought among the dopings of 10¹⁷ to 10²¹ per cm³ that give the coefficient the carriers' own sign, and leave the Fermi level within 0.5 eV of the gap. At 300, 600 and 900 K it is still rising at one of those limits. At 300 K its coefficient is under 100 μV/K in size, so the carriers' own conduction of heat would leave a poor thermoelectric."]}, "run_times": {"this_property": ["r²SCAN+SOC single point with band energies, 3 runs (12 atoms, 45 k-points): from 9 s (bands at 20 k-points) to 28 s (bands at 108 k-points) on 16 vCPUs (AMD EPYC), summing to 57 s.", "BoltzTraP2, band interpolation and Boltzmann transport (12 atoms, 18 bands, 191 irreducible k-points): 5 s on 4 vCPUs (Intel Xeon).", "BoltzTraP2, band interpolation and search for valleys (12 atoms, 18 bands, 191 irreducible k-points): 3 s on 4 vCPUs (AMD EPYC).", "Together these used 16 vCPU-minutes."]}}